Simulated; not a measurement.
{"formula": "LaNi2Ga3", "space_group": "P6/mmm", "property": "optical response and colour of a metal", "method": {"name": "r²SCAN", "program": "dft", "known_error": "In our tests on 21 metals, its reflectance near 633 nm missed the measured one by 4 percentage points in the median, but by 19 to 28 in copper, TiN and AuAl₂, and in an earlier test by 38 in VN."}, "notes": ["The spectrum is that of independent particles, without local fields or spin–orbit coupling. The free electrons' damping isn't calculated, but taken as 0.1 eV. The transitions between bands are smeared by 0.1 eV, and their lifetimes, which would smooth peaks and dips, are left out.", "A reflectance is a flat surface's at normal incidence, and the colour is that of its mirror reflection in daylight. They and ε are means over polarisations. The film is free-standing and has that mean ε, and the sunlight is AM1.5G. The sphere is far smaller than the wavelength, and a value for a range is a mean over photon energy.", "r²SCAN misplaces the f levels of La, so the transitions from or to them are unreliable.", "The lowest plasmon is taken as the first energy at which ε₁ rises through zero with an ε₂ under 2, or under 5 if that zero is sharp. The strongest peak of energy loss can lie far higher. Over 8 eV ε₁ often grazes zero, so the plasmon can be many eV wide, and another zero could have counted. Its energy hasn't been tested against measurement."], "values": {"unscreened_plasma_energy_of_free_electrons_eV": 5.27, "least_unscreened_plasma_energy_over_polarisations_eV": 4.96, "polarisation_of_plasmon_and_onset": "none, as they are those of the mean ε", "lowest_plasmon_eV": 14.26, "interband_onset_eV": null, "reflectance_percent": {"450 nm": 44, "550 nm": 47, "633 nm": 53, "650 nm": 55}, "permittivity_at_633_nm": {"ε1": -3.1, "ε2": 15}, "interband_ε2": {"0.5 eV": 29, "0.75 eV": 17, "1 eV": 13, "1.25 eV": 13, "1.5 eV": 23, "2 eV": 15, "3 eV": 9.5, "5 eV": 9.7}, "plasmonic_quality_−ε1/ε2_at_633_nm": 0.2, "colour_CIELAB": {"L*": 75, "a*": 4, "b*": 6, "C*": 7}, "sunlight_absorbed_by_an_opaque_piece_percent": 43, "daylight_through_a_10_nm_film_percent": 33, "width_of_hyperbolic_range_eV": 0.0, "absorption_of_a_small_sphere_in_water_um2_per_um3": {"400 to 700 nm": 20, "700 to 1350 nm": 6.8}, "mean_interband_ε2_from_800_to_2500_nm": 17}, "structure": {"cell": {"a": 5.323, "c": 4.024}, "sites": [["La", "1a", 0, 0, 0], ["Ni", "2c", "1/3", "2/3", 0], ["Ga", "3g", 0.5, 0, 0.5]], "relaxed_in": "r²SCAN", "starting_structure": "a calculated one from the Alexandria database"}, "ground_state": {"method": "r²SCAN", "program": "dft", "energy_above_hull_meV_per_atom": 44, "magnetic_order": "none"}, "notes_on_the_results": {"notes": ["The free electrons' plasma energy is 5.27 eV (5.4 across c and 5.0 along c). The mean ε₁ first rises through zero at 1.30 eV, but with an ε₂ of 15 that is too damped to count as a plasmon. The lowest zero that is sharp, or has little loss, is the plasmon at 14.26 eV.", "Up to 8 eV, the mean ε₂ of the transitions between bands has local peaks of 26 at 1.6 eV and 15 at 4.0 eV. It is already over 1 at 0.3 eV, the lowest energy that is looked at, so no onset is given. A clear window, in which it stays under 1 just above the plasmon, is looked for only where the plasmon lies under 5 eV.", "At 633 nm, depending on the polarisation, it reflects 49% across c and 59% along c, a contrast of 10 points.", "Between 0.5 and 5 eV, a small sphere of it in water absorbs with its most prominent peak at 3.08 eV, where its cross-section for each volume is 28 μm² per μm³ and ε is 1.5 + 9.1i for the polarisation that absorbs most. By 5 eV that cross-section has risen further, to 54. The sphere's plasmon needs ε₁ near −3.5 and a small ε₂.", "From 1.16 eV to 1.42 eV, ε₁ is negative for one polarisation and positive for another, and that is the widest of several such stretches. But to count as hyperbolic it has to be larger in size than ε₂ in both, and no such range is 0.05 eV wide. Within that stretch it comes nearest at 1.24 eV, where ε is −6.9 + 15i across c and 5.3 + 11i along c.", "The remaining notes are on the crystal's structure and ground state.", "The crystal lies 44 meV per atom above another structure of this formula, one built by analogy with a form of LaNi₂Al₃, in space group Cmcm."]}, "run_times": {"this_property": ["r²SCAN single point with independent-particle optics (6 atoms, 704 k-points, 98 bands, k·p interpolation between the k-points): 45 s on 4 vCPUs (AMD EPYC)."]}}